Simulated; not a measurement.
{"material": "amorphous Si₅₇Ca₂₄Ba₁₉ oxide", "nominal_atomic_percent": {"Ba": 7.39, "Ca": 9.34, "O": 61.09, "Si": 22.18}, "how_its_cells_were_made": "The learned potential PET-MAD-S 1.6 cooled 6 melts of about 99 atoms (starting temperature 3900 to 4300 K) at 85 to 95 K/ps, with its pressure corrected to DFT's, to 45% of their starting temperature, and then to 300 K in a few ps. VASP, in r²SCAN+rVV10 without spin, then relaxed each glass's atoms and volume at 0 K. Springs kept the hot anions from pairing. So fast a quench leaves more disorder than a real glass has, and the composition may really crystallise or unmix.", "cell": "Number 4 of 6. One cell's values scatter about the glass's.", "atoms_in_the_cell": {"Ba": 7, "Ca": 9, "O": 60, "Si": 22}, "structure": {"method": "A learned potential's quench, last relaxed in r²SCAN+rVV10 by our DFT code.", "cubic_cell_side_angstrom": 11.278, "positions_angstrom": {"Ba": [[1.64, 1.16, 8.71], [5.91, 7.67, 0.59], [6.34, 2.17, 9.46], [6.88, 4.19, 6.03], [9.06, 6.2, 3.51], [10.52, 9.26, 10.79], [1.03, 5.74, 9.63]], "Ca": [[1.58, 7.78, 1.92], [2.9, 4.87, 2.69], [9.39, 9.78, 4.51], [8.95, 6.74, 8.39], [6.43, 3.43, 1.6], [6.3, 8.77, 7.03], [7.79, 11.2, 1.44], [3.47, 6.79, 5.96], [2.62, 0.05, 0.71]], "O": [[3.79, 8.73, 2.34], [9.08, 0.9, 5.46], [9.97, 6.61, 10.34], [10.95, 6.59, 1.49], [7.69, 8.4, 5.27], [4.93, 3.37, 11.23], [10.84, 7.94, 4.26], [2.73, 9.44, 4.7], [3.27, 2.66, 6.85], [0.4, 10.62, 4.4], [7.05, 5.52, 8.93], [6.04, 10.32, 0.25], [8.79, 5.88, 6.19], [7.17, 1.93, 7.09], [1.9, 6.55, 3.93], [2.01, 7.82, 10.98], [10.92, 8.38, 8.29], [4.67, 5.48, 4.59], [4.5, 11.04, 3.49], [5.18, 8.83, 4.71], [6.45, 7.12, 3.28], [1.22, 10.04, 6.83], [6.09, 10.64, 8.9], [2.64, 4.8, 0.4], [7.26, 9.62, 3.01], [10.18, 2.33, 1.41], [1.05, 3.43, 2.14], [2.34, 8.28, 8.39], [6.95, 4.58, 3.5], [10.64, 5.11, 7.87], [9.57, 3.46, 6.0], [0.04, 1.55, 6.85], [7.74, 8.64, 8.84], [4.19, 9.14, 10.07], [9.94, 10.86, 2.5], [1.23, 7.49, 6.26], [1.74, 10.26, 10.08], [10.99, 2.29, 4.28], [5.02, 4.3, 7.87], [6.58, 0.14, 5.19], [5.0, 5.38, 1.96], [8.47, 7.46, 1.07], [4.76, 1.98, 4.77], [6.48, 1.41, 2.76], [4.16, 0.53, 10.28], [11.17, 5.43, 5.19], [5.18, 6.93, 7.57], [4.53, 5.72, 9.97], [10.83, 3.71, 10.91], [2.36, 2.87, 4.24], [2.57, 5.22, 7.24], [1.02, 9.93, 1.73], [1.24, 0.95, 2.67], [8.01, 2.68, 0.04], [1.3, 1.71, 0.01], [8.58, 10.97, 10.05], [2.55, 0.6, 5.54], [8.01, 10.67, 7.3], [3.04, 3.61, 9.33], [8.96, 4.88, 1.01]], "Si": [[7.69, 0.67, 6.31], [4.03, 9.49, 3.69], [0.24, 10.88, 2.74], [5.72, 5.63, 3.38], [9.37, 3.41, 0.44], [3.25, 2.04, 5.35], [9.61, 6.43, 0.6], [3.41, 4.02, 7.77], [1.7, 10.51, 5.36], [2.56, 8.87, 9.92], [5.66, 0.81, 3.99], [0.98, 8.54, 7.49], [5.51, 5.75, 8.63], [3.81, 4.36, 10.7], [1.02, 2.39, 3.4], [7.74, 10.24, 8.92], [0.61, 6.88, 4.85], [10.11, 4.97, 6.39], [10.3, 2.02, 5.75], [0.38, 2.76, 0.74], [6.69, 8.55, 4.03], [5.1, 10.52, 10.25]]}}, "density": {"method": "The volume that VASP's r²SCAN+rVV10 gave after the learned potential's quench.", "known_error": "It was 4% from the measured density (root mean square) in 45 oxide glasses and dense films.", "g_per_cm3": 3.36}, "thermal_conductivity": {"method": "Calculated by the harmonic theory of Allen and Feldman, in r²SCAN+rVV10 without spin, by our plane-wave PAW DFT code. That relaxed the cell's atoms again at its volume, to 0.003 eV/Å, and found its force constants by perturbation theory, at 500 eV and Γ. They were interpolated to 4×4×4 wavevectors, with the long-ranged forces of the Born charges. A mode's diffusivity sums its couplings to the others by the heat flux, and we gave that sum's delta function a Gaussian's standard deviation of 1.3 meV, which is four spacings of the lower half of the modes. The modes have Bose–Einstein statistics, and the structure is frozen at every temperature. Anharmonicity, the long free paths of sound waves, any electrons' heat and a film's interfaces are left out.", "known_error": "It usually reads low, and it failed its check on films. For about 55 bulk oxide glasses at room temperature, it gave a median 0.8 of the measured value, and 0.65 to 1.1 for eight in ten. About a quarter of those were measured as diffusivities, which we multiplied by our own heat capacities. For 19 oxide and nitride films the median was 0.8 too, but that range was 0.5 to 1.6, and it predicted the changes between one laboratory's films no better than assuming none. In–Zn and In–Ga–Zn oxides read 0.45 to 0.75, and no oxide of Hf or Zr could be checked. Other temperatures are nearly unchecked, and the cold values can be much lower still, as Si₃N₄'s was at 100 K.", "at_300_k_w_per_m_k": 0.642, "along_x_y_and_z_at_300_k_w_per_m_k": [0.672, 0.622, 0.632], "by_temperature_w_per_m_k": {"100 K": 0.371, "150 K": 0.483, "200 K": 0.555, "250 K": 0.605, "300 K": 0.642, "400 K": 0.692, "500 K": 0.723, "600 K": 0.744}}, "dielectric_response": {"method": "Perturbation theory in r²SCAN+rVV10 by our DFT code, on a shifted 2×2×2 mesh, with the ions' part from the harmonic modes at Γ. One soft mode can dominate that part in a cell.", "known_error": "These weren't themselves checked against measurements. In 356 oxide cells both constants were a median 2% above those of a method in VASP, whose static constant erred by about 25% against measured oxides. That one was 1.6 to 1.8 times too high for five of nine films with much La or Zr, and only 0.4 to 0.6 of the four highest measured constants, those of Nb₂O₅, SrTa₂O₆, LaLuO₃ and a bismuth borate.", "electronic_dielectric_constant": 2.68, "static_dielectric_constant": 8.24, "mean_born_charges_e": {"Ba": 2.62, "Ca": 2.38, "O": -1.79, "Si": 3.06}}, "run_times": ["r²SCAN+rVV10 relaxation, perturbation theory with a field and Allen–Feldman sums in our DFT code (98 atoms): 466 s on 16 vCPUs (AMD EPYC)."]}